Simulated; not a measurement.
{"formula": "Sr3Cr2HfO9", "space_group": "C2", "property": "electric field gradients and quadrupole couplings", "method": {"name": "r²SCAN+U (U = 1 eV on Cr)", "program": "dft", "known_error": "In our tests on 74 crystals, none a known magnet or with a U, 83 quadrupole couplings lay typically 10% from the measured ones, but small ones can be far off, and in four salts with nearly degenerate d orbitals Fe's Mössbauer splittings were mostly 1.6 to 3 times too large."}, "notes": ["The gradients are for atoms at rest. Vzz is the tensor's principal value of largest size. A coupling is the size of eQVzz/h, for the isotope's tabulated quadrupole moment Q (Stone, IAEA, INDC(NDS)-0833, 2021). A site's number counts its element's sites in the structure's order.", "Spin–orbit coupling is left out, which can move the gradients at and beside Hf. In our tests it moved some heavy elements' by next to nothing, and Bi's in Bi₂Se₃ by over half.", "The gradients are those of the magnetic state, whose order, uneven filling of the orbitals or slight distortion can give a site a gradient or an asymmetry that the structure's symmetry forbids. Where it makes a site's atoms differ, the largest is given. An NQR line leaves out the hyperfine field of that order, which would split it.", "The remaining notes are on the crystal's structure and ground state.", "r²SCAN+U can choose the wrong magnetic order, or give one to a crystal that really has none.", "With a U, an order of the d orbitals can distort a crystal far more than it really does."], "caution": "Some of these results are doubtful; see the notes after them.", "values": {"sites": {"Sr1": {"Vzz_1e21_V_per_m2": -1.67, "asymmetry": 0.47, "isotope": "87Sr", "quadrupole_coupling_size_MHz": 12.3, "highest_NQR_line_MHz": 2.02}, "Sr2": {"Vzz_1e21_V_per_m2": -1.02, "asymmetry": 0.97, "isotope": "87Sr", "quadrupole_coupling_size_MHz": 7.51, "highest_NQR_line_MHz": 1.15}, "Cr": {"Vzz_1e21_V_per_m2": -6.79, "asymmetry": 0.22, "isotope": "53Cr", "quadrupole_coupling_size_MHz": 24.6, "highest_NQR_line_MHz": 12.4}, "Hf": {"Vzz_1e21_V_per_m2": 3.95, "asymmetry": 0.97, "isotope": "177Hf", "quadrupole_coupling_size_MHz": 322, "highest_NQR_line_MHz": 61.9}, "O1": {"Vzz_1e21_V_per_m2": 4.97, "asymmetry": 0.04, "Vzz_axis": "towards a neighbouring Cr", "isotope": "17O", "quadrupole_coupling_size_MHz": 3.08, "highest_NQR_line_MHz": 0.923}, "O2": {"Vzz_1e21_V_per_m2": 4.35, "asymmetry": 0.13, "Vzz_axis": "along its bonds to Cr and Hf", "isotope": "17O", "quadrupole_coupling_size_MHz": 2.69, "highest_NQR_line_MHz": 0.805}, "O3": {"Vzz_1e21_V_per_m2": 3.64, "asymmetry": 0.66, "Vzz_axis": "along its bonds to Cr and Hf", "isotope": "17O", "quadrupole_coupling_size_MHz": 2.25, "highest_NQR_line_MHz": 0.63}, "O4": {"Vzz_1e21_V_per_m2": 3.65, "asymmetry": 0.56, "Vzz_axis": "along its bonds to Cr and Hf", "isotope": "17O", "quadrupole_coupling_size_MHz": 2.26, "highest_NQR_line_MHz": 0.642}, "O5": {"Vzz_1e21_V_per_m2": 6.51, "asymmetry": 0.74, "Vzz_axis": "towards a neighbouring Cr", "isotope": "17O", "quadrupole_coupling_size_MHz": 4.03, "highest_NQR_line_MHz": 1.11}}}, "structure": {"cell": {"a": 9.531, "b": 5.564, "c": 6.796, "beta": 90.85}, "sites": [["Sr", "2a", 0, 0, 0], ["Sr", "4c", 0.1678, 0.4987, 0.676], ["Cr", "4c", 0.1651, 0.4965, 0.159], ["Hf", "2b", 0, 0.9991, 0.5], ["O", "2a", 0, 0.5066, 0], ["O", "4c", 0.0831, 0.2533, 0.3213], ["O", "4c", 0.0843, 0.7372, 0.3237], ["O", "4c", 0.1772, 0.0004, 0.6743], ["O", "4c", 0.2483, 0.2617, 0.0014]], "relaxed_in": "r²SCAN+U (U = 1 eV on Cr)", "starting_structure": "a calculated one from the Alexandria database"}, "ground_state": {"method": "r²SCAN+U", "program": "dft", "energy_above_hull_meV_per_atom": 33, "magnetic_order": "antiferromagnetic"}, "notes_on_the_results": {"notes": ["By Löwdin's projections, O1's p orbital along the axis of Vzz holds 1.57 electrons, and the two across it 1.67 each on average; O2's p orbital along the axis of Vzz holds 1.58 electrons, and the two across it 1.70 each on average; O5's p orbital along the axis of Vzz holds 1.56 electrons, and the two across it 1.70 each on average. These counts move charge from anions to cations, so they compare only between sites with like neighbours, and to about 0.03 electron. In our tests an imbalance of under 0.2 electron followed the gradient poorly.", "Where the asymmetry is near 1, Vzz's sign and axis say little.", "The remaining notes are on the crystal's structure and ground state.", "The crystal's relaxation began in space group P-3m1 with 15 atoms in the primitive cell, and didn't keep that symmetry.", "The electrons with a U may settle in several states, and this is the lowest that a search found in this cell.", "In our tests on oxides of tetravalent or pentavalent Cr, so narrow a gap in r²SCAN with a U was typically a quarter of HSE06's. So it may be several times too narrow, though the only one that we could set against measurement was too wide."]}, "run_times": {"this_property": ["r²SCAN+U single point with electric field gradients (30 atoms, 120 k-points, spin-polarised): 3.0 min on 16 vCPUs (AMD EPYC).", "r²SCAN+U single point (30 atoms, 120 k-points, spin-polarised): 3.1 min on 16 vCPUs (AMD EPYC).", "Together these used 98 vCPU-minutes."]}}